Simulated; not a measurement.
{"formula": "AcNpO5", "space_group": "Immm", "property": "effective masses", "method": {"name": "r²SCAN without spin–orbit coupling or phonons, as the bare bands' conductivity masses, averaged over each edge's carriers at 300 K", "program": "The DFT code and BoltzTraP2 26.3.1"}, "notes": ["A carrier's mass is the harmonic mean over directions.", "The distance to the next band is the least at one k-point, among the states within 0.1 eV of the edge.", "A density-of-states mass gives the effective density of states at 300 K, and can lie under the conductivity mass where a band isn't parabolic.", "Values are capped at 50 mₑ. A heavier mass is only rough, and the interpolation's noise can make it far too light.", "In reality an actinide's 5f bands are much changed by spin–orbit coupling and by correlation, which are left out, so the figures for any edge that is made of them are only a rough guide.", "Coordinates of k are in the reciprocal axes of the conventional cell.", "The remaining notes are on the crystal's structure and ground state.", "Where empty 5f levels set the gap, that in r²SCAN can be far narrower than a hybrid functional's, and we haven't tested it against measurement.", "With spin–orbit coupling a gap in r²SCAN is usually too narrow, so it needn't be nearer the real one than the gap without."], "caution": "Some of these results are doubtful; see the notes after them.", "structure": {"cell": {"a": 4.241, "b": 6.831, "c": 8.757}, "sites": [["Ac", "2a", 0, 0, 0], ["Np", "2c", 0.5, 0.5, 0], ["O", "2d", 0.5, 0, 0.5], ["O", "4h", 0, 0.2949, 0.5], ["O", "4i", 0, 0, 0.2845]], "relaxed_in": "r²SCAN", "starting_structure": "a calculated one from the Alexandria database"}, "values": {"electron_mass_mₑ": "over 50", "electron_masses_by_direction_mₑ": {"along a": 44, "along b": "over 50", "along c": "over 50"}, "electron_density_of_states_mass_mₑ": 39, "effective_density_of_conduction_states_at_300_K_per_cm3": 6e+21, "conduction_bottom_at": "zone-boundary point k = (0.5, 0, 0.5)", "distance_to_the_next_conduction_band_eV": 0.41, "hole_mass_mₑ": 1.5, "hole_masses_by_direction_mₑ": {"along c": 0.77, "along a": 2.0, "along b": 7.2}, "hole_density_of_states_mass_mₑ": 2.2, "effective_density_of_valence_states_at_300_K_per_cm3": 8.1e+19, "valence_top_at": "Γ", "distance_to_the_next_valence_band_eV": 0.12}, "ground_state": {"method": "r²SCAN", "program": "dft", "energy_above_hull_meV_per_atom": 0, "magnetic_order": "none"}, "notes_on_the_results": {"notes": ["Electrons, whose edge lies at the zone-boundary point k = (0.5, 0, 0.5): 44.2 mₑ along a, 710 along b and 1800 along c, with a harmonic mean of 120. Their density-of-states mass, with all bands and valleys, is 38.7 mₑ. At the edge's own wavevector, the next band lies 0.41 eV higher. Among the states within 0.1 eV of the edge, that vertical distance is no smaller.", "The gap of these bands, 1.25 eV, is well under HSE06's with spin–orbit coupling, 2.44, so their edges may be other states than the real ones, or have other shapes."], "on_the_method": {"known_error": "We have no test on bands as narrow as its electrons', whose masses depend strongly on the functional, and whose real carriers often hop as small polarons."}}, "run_times": {"this_property": ["r²SCAN single point with band energies, 2 runs (7 atoms, 80 k-points): 16 s (bands at 78 k-points) and 31 s (bands at 256 k-points) on 4 vCPUs (Intel Xeon).", "r²SCAN single point with band energies, 3 runs (7 atoms, 80 k-points): from 5 s (bands at 277 k-points) to 12 s (bands at 320 k-points) on 16 vCPUs, summing to 23 s.", "BoltzTraP2, band interpolation and Boltzmann transport (7 atoms, 6 bands, 571 irreducible k-points): 11 s on 4 vCPUs (AMD EPYC).", "Together these used 10 vCPU-minutes."]}}